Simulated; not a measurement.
{"formula": "La2Ag2Zn15", "space_group": "R-3m", "property": "Bader charges", "method": {"name": "r²SCAN, with Bader's analysis of the density", "program": "our DFT code", "known_error": "In our tests on over 100 crystals, our DFT code's and VASP's mean charges of an element differed by 0.01 e in the median, and by about 0.3 e at most, in perchlorates, where our DFT code's match a calculation with all the electrons."}, "notes": ["Sites are numbered by element in the order of the structure's list, and are given only where an element's atoms differ by 0.05 e or more.", "A Bader charge is not an oxidation state: in a salt it's usually smaller, and in an alloy it also counts how the atoms share the space.", "Our own script averages the atoms' charges, and gives any maximum of the density on a bond between two like atoms of a non-metal or metalloid to those atoms.", "Electrons between the atoms, as in an electride, count as an atom's unless the density has a maximum there."], "values": {"mean_charges_e": {"La": 1.42, "Ag": -0.38, "Zn": -0.14}, "charges_of_unlike_sites_e": {"Zn1": -0.05, "Zn2": -0.14, "Zn3": -0.18}, "mean_basin_volumes_Å3": {"La": 22.3, "Ag": 18.6, "Zn": 15.6}}, "structure": {"cell": {"a": 9.089, "c": 13.26}, "sites": [["La", "6c", 0, 0, 0.3415], ["Ag", "6c", 0, 0, 0.1053], ["Zn", "9d", 0.5, 0, 0.5], ["Zn", "18f", 0.2898, 0, 0], ["Zn", "18h", 0.1638, 0.8362, 0.4891]], "relaxed_in": "r²SCAN", "starting_structure": "a calculated one from the Alexandria database"}, "ground_state": {"method": "r²SCAN", "program": "our DFT code", "energy_above_hull_meV_per_atom": 0, "magnetic_order": "none"}, "run_times": {"this_property": ["Our DFT code, r²SCAN single point with Bader charges (19 atoms, 7×7×7 k-mesh): 23 s on 16 vCPUs (AMD EPYC)."]}}